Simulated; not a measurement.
{"formula": "ScAg4In", "space_group": "P6/mmm", "property": "plasma frequency and Fermi velocity", "method": {"name": "r²SCAN", "program": "The DFT code and BoltzTraP2 26.3.1", "known_error": "In our tests on 28 metals, its plasma frequencies missed the measured ones by 13% in the median and were mostly too high, most of all in the magnets Fe and FeSn, at 1.7 and 2.6 times the measured."}, "notes": ["BoltzTraP2 interpolated the bands from 144 irreducible k-points. The sums over the Fermi surface are at 300 K, without spin–orbit coupling. The plasma frequency is Drude's, unscreened. All electrons are taken to have one mean free path λ, which isn't calculated. Correlations that make electrons heavier are left out."], "values": {"plasma_frequency_eV": 4.92, "rms_fermi_velocity_1e5_m_per_s": 5.84, "resistivity_times_mean_free_path_1e-16_ohm_m2": 12.4, "lowest_plasma_frequency_eV": 3.79, "highest_plasma_frequency_eV": 5.4, "resistivity_times_mean_free_path_along_best_axis_1e-16_ohm_m2": 10.5, "resistivity_times_mean_free_path_along_worst_axis_1e-16_ohm_m2": 18.9}, "structure": {"cell": {"a": 4.716, "c": 5.989}, "sites": [["Sc", "1a", 0, 0, 0], ["Ag", "4h", "1/3", "2/3", 0.2462], ["In", "1b", 0, 0, 0.5]], "relaxed_in": "r²SCAN", "starting_structure": "a calculated one from the Alexandria database"}, "ground_state": {"method": "r²SCAN", "program": "dft", "energy_above_hull_meV_per_atom": 94, "magnetic_order": "none"}, "notes_on_the_results": {"notes": ["The plasma frequency is 5.40 eV in the ab plane and 3.79 along c, with a root mean square of 4.92. On their own k-mesh, these sums have 0.52 states per eV and atom at the Fermi level.", "The resistivity times λ is 10.5 × 10⁻¹⁶ Ω m² in the ab plane and 18.9 along c, with a harmonic mean of 12.4.", "The remaining notes are on the crystal's structure and ground state.", "Another structure of this formula, one built by analogy with a form of ScCu₄In, in space group F-43m, lies 6 meV per atom below the crystal."]}, "run_times": {"this_property": ["r²SCAN single point with band energies, 2 runs (6 atoms, 567 k-points): 19 s (bands at 70 k-points) and 20 s (bands at 144 k-points) on 4 vCPUs (Intel Xeon).", "r²SCAN single point with band energies (6 atoms, 567 k-points, bands at 320 k-points): 11 s on 16 vCPUs (Intel Xeon).", "BoltzTraP2, band interpolation and Boltzmann transport, 2 runs (6 atoms, 6 bands): 9 s (70 irreducible k-points) and 9 s (144 irreducible k-points) on 4 vCPUs (AMD EPYC).", "Together these used 6.7 vCPU-minutes."]}}